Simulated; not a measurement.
{"formula": "Ra2CdGe2O7", "space_group": "P-42_1m", "property": "relaxed structure and formation energy", "method": {"name": "r²SCAN", "program": "dft", "known_error": "On oxides and halides in our tests, it missed measured formation enthalpies by 0.07 eV per atom and volumes by 1% on average."}, "notes": ["A learned potential took the relaxation's first steps, and DFT finished it. No distortion of lower symmetry was looked for, except any that an order of spins or orbitals brings, so the crystal may be unstable against one.", "The values with spin–orbit coupling rest on a further run, with no atom moved. All the others leave it out.", "The hull is built from a list of measured and predicted phases of these elements, in the same method. Most of those were relaxed by a learned potential and then loosely by DFT, which in a few left the potential's cell as it was.", "A label such as O1 counts that element's sites, in the structure's order.", "The formation energy is relative to bcc Ra, hcp Cd, diamond Ge and O₂ molecules.", "Our list of phases has no other structure of this formula, so none was compared.", "Nearly all the compounds of Ra from which the hull is built are copies of like elements' compounds, so a missing competing phase is likelier than usual.", "Radium has no stable isotope, so this crystal is radioactive.", "The gap in r²SCAN is typically 20 to 30% too narrow, by our tests."], "structure": {"cell": {"a": 8.768, "c": 5.652}, "sites": [["Ra", "4e", 0.1651, 0.6651, 0.4922], ["Cd", "2a", 0, 0, 0], ["Ge", "4e", 0.3635, 0.8635, 0.0469], ["O", "2c", 0, 0.5, 0.8457], ["O", "4e", 0.3602, 0.8602, 0.7419], ["O", "8f", 0.0765, 0.1984, 0.8017]], "relaxed_in": "r²SCAN", "before_relaxation": {"source": "a guess, made by putting other elements into another crystal's structure, with its cell estimated from like compounds, by learned potentials and a fit to DFT's volumes", "space_group": "P-42_1m", "cell": {"a": 8.81, "c": 5.638}, "sites": [["Ra", "4e", 0.1659, 0.6659, 0.4951], ["Cd", "2a", 0, 0, 0], ["Ge", "4e", 0.3623, 0.8623, 0.0471], ["O", "2c", 0, 0.5, 0.8522], ["O", "4e", 0.3584, 0.8584, 0.7393], ["O", "8f", 0.0754, 0.1987, 0.7981]]}}, "values": {"formation_energy_eV_per_atom": -2.255, "energy_above_hull_meV_per_atom": 0, "cohesive_energy_eV_per_atom": 4.89, "band_gap_eV": 3.23, "gap_is_direct": false, "least_direct_gap_eV": 3.41, "density_g_per_cm3": 6.28, "volume_Å3_per_atom": 18.1, "magnetic_order": "none", "formation_energy_with_spin_orbit_eV_per_atom": -2.254, "band_gap_with_spin_orbit_eV": 3.22, "least_direct_gap_with_spin_orbit_eV": 3.37, "dimensions_of_bonding": 3, "is_polar": false, "nearest_neighbours_Å": {"Ge–O": 1.72, "Cd–O": 2.18, "Ra–O": 2.8}, "neighbours": {"Ra": "8 O at 2.80 to 3.00 Å", "Cd": "4 O at 2.18 Å [CdO₄ tetrahedron, angles 105 to 118°]", "Ge": "4 O (1 at 1.72, 2 at 1.76 and 1 at 1.80 Å) [GeO₄ tetrahedron, angles 101 to 118°]", "O1": "2 Ge at 1.80 Å (141° apart) and 2 Ra at 2.86 Å", "O2": "1 Ge at 1.72 Å and 3 Ra (1 at 2.80 and 2 at 2.99 Å)", "O3": "1 Ge at 1.76 Å, 1 Cd at 2.18 Å (Ge–O–Cd 120°) and 2 Ra at 2.82 and 3.00 Å"}, "shortest_distances_of_other_pairs_Å": {"Ge–Ge": 3.38, "Cd–Ge": 3.41, "Ra–Ge": 3.52}, "lowest_mixture_of_other_formulas": [{"formula": "RaGeO3", "space_group": "C2/c", "share_of_atoms": 0.833, "formation_energy_eV_per_atom": -2.437, "structure_is_by_analogy": true}, {"formula": "CdO", "space_group": "Fm-3m", "share_of_atoms": 0.167, "formation_energy_eV_per_atom": -1.257, "structure_is_from": "the Materials Project"}], "energy_above_that_mixture_meV_per_atom": -15}, "notes_on_the_results": {"notes": ["Through its 8 O, Ra shares a face with 1 Ra, edges with 4 Ra and 3 Ge, and corners with 4 Cd and 3 Ge. Through its 4 O, Cd shares corners with 8 Ra and 4 Ge. Through its 4 O, Ge shares edges with 3 Ra, and corners with 3 Ra, 2 Cd and 1 Ge (Ge–O–Ge 141°).", "The relaxed crystal is itself among the listed phases, one built by analogy with a form of Ba₂CdGe₂O₇.", "No moments survive from a start with parallel spins.", "The band gap is indirect, from Z to Γ. The least direct gap lies at Γ."]}, "run_times": {"relaxation_and_ground_state": ["The learned potential PET-MAD, first guess at the structure, which DFT may not use (24 atoms): 16 s on 4 vCPUs (AMD EPYC).", "r²SCAN single point, 3 runs (24 atoms): from 24 s (16 k-points) to 2.4 min (24 k-points, spin-polarised) on 4 vCPUs (Intel Xeon), summing to 4.9 min.", "r²SCAN relaxation (24 atoms, 24 k-points, 8 steps): 2.9 min on 4 vCPUs (AMD EPYC).", "r²SCAN single point with band energies (24 atoms, 24 k-points, bands at 25 k-points): 31 s on 16 vCPUs (Intel Xeon).", "r²SCAN single point with band energies (24 atoms, 24 k-points, bands at 6 k-points): 64 s on 4 vCPUs (Intel Xeon).", "r²SCAN+SOC single point with band energies (24 atoms, 16 k-points, bands at 10 k-points): 2.8 min on 16 vCPUs (Intel Xeon).", "Together these used 90 vCPU-minutes."]}}